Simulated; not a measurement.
{"formula": "Ga(NH3)3F3", "space_group": "P2_1/c", "property": "orbital make-up of the electronic states", "method": {"name": "r²SCAN+rVV10, with Löwdin's projections of the states", "program": "our DFT code", "known_error": "In our tests on 61 crystals, our DFT code and VASP agreed within 0.05 eV on a centre and 1 point on a share nine times in ten, but another choice of orbitals often changes a share by 10 to 60% of itself, and typically moves a centre by 0.1 eV, or by 0.3 for an early metal's d and 0.7 for a metal's p."}, "notes": ["Our DFT code projects the states on free atoms' orbitals, made orthogonal by Löwdin's method, and our own script averages over energy, so counts and shares are approximate.", "A shell's centre is the mean energy of the middle 80% of its filled states, over all its element's atoms, and its marks are the means around their 10% and 90% points. Its count includes its share of the bonds, so a formally empty shell has one too.", "What a shell has below the lowest energy that is counted, as in the 2s bands of N, O and F, is left out, so its count can be short.", "Energies are from the valence-band top, and states are counted down to −12 eV, or −17 for Ga 4s. A shell may have gaps between its marks, so its centre is a mean and needn't be a level. Weight in a distant band can pull a mark far out, and the centre too.", "The shares of the highest filled and the lowest empty state are means over any states that are degenerate with them. Those within 0.3 eV can differ, since a flatter band nearby can outweigh that state.", "The rest of the states lies in shells that aren't named, such as most elements' outer s, or in no orbital, as between the atoms.", "The remaining notes are on the crystal's structure and ground state.", "In a crystal of molecules, the gap in r²SCAN+rVV10 was typically 35 to 45% narrower than by G₀W₀ in our tests."], "values": {"filled_shells": {"Ga 4s": {"electrons_per_atom": 0.6, "centre_eV": -5.46, "lower_mark_eV": -10.1, "upper_mark_eV": -4.6}, "Ga 4p": {"electrons_per_atom": 0.7, "centre_eV": -3.05, "lower_mark_eV": -5.1, "upper_mark_eV": -1.7}, "N 2p": {"electrons_per_atom": 4.3, "centre_eV": -4.25, "lower_mark_eV": -6.0, "upper_mark_eV": -0.7}, "H 1s": {"electrons_per_atom": 0.5, "centre_eV": -5.49, "lower_mark_eV": -6.1, "upper_mark_eV": -3.9}, "F 2p": {"electrons_per_atom": 5.7, "centre_eV": -1.94, "lower_mark_eV": -4.2, "upper_mark_eV": -1.0}}, "shares_within_0.3_eV_of_the_valence_band_top_percent": {"N 2p": 79, "F 2p": 9, "H 1s": 2, "the rest": 10}, "shares_within_0.3_eV_of_the_conduction_band_bottom_percent": {"H 1s": 42, "Ga 4s": 16, "Ga 4p": 2, "F 2p": 2, "N 2p": 1, "the rest": 38}, "shares_of_the_highest_filled_state_percent": {"N 2p": 81, "F 2p": 7, "H 1s": 2, "the rest": 10}, "shares_of_the_lowest_empty_state_percent": {"H 1s": 44, "Ga 4s": 17, "F 2p": 1, "the rest": 39}}, "structure": {"cell": {"a": 8.401, "b": 7.222, "c": 8.062, "beta": 90.67}, "sites": [["Ga", "2a", 0, 0, 0], ["Ga", "2d", 0.5, 0, 0.5], ["N", "4e", 0.0666, 0.2268, 0.5085], ["N", "4e", 0.2211, 0.5717, 0.4158], ["N", "4e", 0.4161, 0.5255, 0.7636], ["H", "4e", 0.0105, 0.1578, 0.6022], ["H", "4e", 0.0419, 0.1569, 0.401], ["H", "4e", 0.186, 0.2095, 0.5285], ["H", "4e", 0.2274, 0.5884, 0.2897], ["H", "4e", 0.2573, 0.6927, 0.4712], ["H", "4e", 0.2946, 0.541, 0.7632], ["H", "4e", 0.3021, 0.0283, 0.946], ["H", "4e", 0.4374, 0.0889, 0.1923], ["H", "4e", 0.4621, 0.6343, 0.699], ["F", "4e", 0.0778, 0.5293, 0.7251], ["F", "4e", 0.3017, 0.5912, 0.0778], ["F", "4e", 0.4204, 0.2502, 0.5036]], "relaxed_in": "r²SCAN+rVV10", "starting_structure": "a calculated one from the Materials Project"}, "ground_state": {"method": "r²SCAN+rVV10", "program": "our DFT code", "energy_above_hull_meV_per_atom": 0, "magnetic_order": "none"}, "run_times": {"this_property": ["Our DFT code, r²SCAN+rVV10 single point with density of states (64 atoms, 36 k-points, 392-point k-mesh for the density of states): 49 s on 16 vCPUs (AMD EPYC)."]}}